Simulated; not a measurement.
{"formula": "CsYP2Se7", "space_group": "C2", "property": "refractive index and optical absorption", "method": {"name": "r²SCAN+rVV10 by independent particles, moved to HSE06's gap, without excitons, local fields, phonons or spin–orbit coupling", "program": "dft", "known_error": "In our tests on 54 crystals with direct gaps over 1.2 eV, it missed the refractive index measured below the gap by 3% on average, while Abbe numbers were about a quarter too high, and absorption near the edge was often only half the measured."}, "notes": ["Local fields, which are strong in a molecule or a molecular ion, would lower the index most along its bonds, and can halve the birefringence.", "The onsets share the error of HSE06's gap. In our tests on 150 semiconductors to which it gave 1 to 4 eV, HSE06 missed the measured gap by 0.3 eV on average, and was up to about 1 eV too narrow in ionic ones.", "The remaining notes are on the crystal's structure and ground state.", "The gap in r²SCAN+rVV10 is typically 20 to 30% too narrow, by our tests."], "caution": "The crystal's structure or ground state is in some doubt; see the notes after the results.", "values": {"refractive_index_at_long_wavelengths": 2.38, "electronic_permittivity": 5.67, "refractive_index_at_589_nm": 2.59, "refractive_index_at_589_nm_by_polarisation": {"along c": 2.53, "along b": 2.57, "perpendicular to the bc plane": 2.68}, "birefringence_at_long_wavelengths": 0.075, "birefringence_at_589_nm": 0.152, "abbe_number": null, "onset_of_direct_absorption_at_1_per_μm_eV": 2.5, "onset_above_band_gap_eV": 0.36, "onset_of_direct_absorption_at_10_per_μm_eV": 2.88, "direct_absorption_at_589_nm_per_μm": 0, "efficiency_of_an_ideal_solar_cell_0.5_μm_thick_by_direct_absorption_percent": 12.1}, "structure": {"cell": {"a": 9.386, "b": 10.512, "c": 6.865, "beta": 99.85}, "sites": [["Cs", "2a", 0, 0, 0], ["Y", "2b", 0, 0.6137, 0.5], ["P", "4c", 0.1917, 0.2588, 0.5993], ["Se", "2b", 0, 0.1222, 0.5], ["Se", "4c", 0.1226, 0.4172, 0.7658], ["Se", "4c", 0.1645, 0.6412, 0.1895], ["Se", "4c", 0.2141, 0.7962, 0.6638]], "relaxed_in": "r²SCAN+rVV10", "starting_structure": "a calculated one from the Open Quantum Materials Database"}, "ground_state": {"method": "r²SCAN+rVV10", "program": "dft", "energy_above_hull_meV_per_atom": 37, "magnetic_order": "none"}, "notes_on_the_results": {"notes": ["Every transition is moved up by 0.58 eV, which makes the least direct gap 2.14 eV, as in HSE06. That is also its band gap.", "The transition across r²SCAN+rVV10's least direct gap, at Γ, is weak: its Kane energy 2|p|²/m is 0.02 eV, as a mean over polarisations. The first transition at that point whose mean Kane energy is 1 eV or more lies 0.38 eV higher.", "Direct absorption that is under 1 per μm, but can still matter in a thick piece, begins at the least direct gap of 2.14 eV.", "The polarisations' onsets lie close together: their spread, from where one reaches 1 per μm to where all do, is 0.03 eV.", "Up to 9 eV, the mean ε₂, smoothed by 0.1 eV, has peaks of 5.7 at 4.8 eV and 7.3 at 7.1 eV.", "The mean index rises by 0.2953 from 656 to 486 nm, for an Abbe number of 5.4, which doesn't count, since the crystal absorbs at or near those wavelengths.", "Sunlight (AM1.5G) offers 11.7 mA/cm² above the band gap of 2.14 eV, of which a film 500 nm thick on a mirror, with no reflection at its front, absorbs 7.2. With only the radiative loss of a perfect absorber with that gap, a film's efficiency would be 12.1%.", "The remaining notes are on the crystal's structure and ground state.", "The crystal's relaxation moved far from the starting structure."]}, "run_times": {"this_property": ["HSE06 single point with band energies (11 atoms, 36 k-points, bands at 5 k-points): 39 s on 16 vCPUs (Intel Xeon).", "r²SCAN+rVV10 single point with independent-particle optics (11 atoms, 48 k-points, 24-point k-mesh for the optics, 135 bands, k·p interpolation between the k-points): 87 s on 4 vCPUs (Intel Xeon).", "r²SCAN+rVV10 single point with independent-particle optics (11 atoms, 48 k-points, 1 k-point for the optics, 27 empty bands): 62 s on 4 vCPUs (Intel Xeon).", "Together these used 20 vCPU-minutes."]}}